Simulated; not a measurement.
{"formula": "BaMnO2Br", "space_group": "Cmcm", "property": "magnetic ground state among collinear orders", "method": {"name": "r²SCAN+U (U = 1.7 eV on Mn)", "program": "dft", "known_error": "On oxides and halides with a U in our tests, it told rightly whether a magnet has a net moment or is an antiferromagnet in 158 of 184, missed measured ordered moments by 0.3 μB on average, and gave an order to 10 of 11 that really have none. Its competing phases and elements may have used any of our builds. Put on one zero, their energies agreed within 0.13 meV per atom in nine of ten, but about one magnetic run in fifty ended in another state."}, "notes": ["The moments are spins alone, and a site's is that within a sphere whose radius is about 0.4 of its atom's shortest bond.", "In our tests on oxides, the gap in r²SCAN with a U missed measured ones by 0.5 eV on average, and was about as often too wide as too narrow."], "caution": "Some of these results are doubtful; see the notes after them.", "structure": {"cell": {"a": 6.019, "b": 13.29, "c": 5.529}, "sites": [["Ba", "4c", 0, 0.1175, 0.25], ["Mn", "4c", 0, 0.4948, 0.25], ["O", "8e", 0.286, 0, 0], ["Br", "4c", 0, 0.7359, 0.25]], "relaxed_in": "r²SCAN+U (U = 1.7 eV on Mn)", "starting_structure": "a calculated one from the Alexandria database"}, "values": {"magnetic_order": "antiferromagnetic", "kind_of_order_is_decided_in_this_method": true, "net_moment_μB_per_formula_unit": 0.0, "site_moments_μB": {"Mn": [3.23, -3.23]}, "list_of_orders": [{"order": "spins opposed in all of the Mn–Mn pairs at 2.78 Å, all at 6.01 Å and half at 7.28 Å", "energy_meV_per_magnetic_atom": -41}, {"order": "spins opposed in all of the Mn–Mn pairs at 2.78 Å, none at 6.01 Å and all at 7.28 Å", "energy_meV_per_magnetic_atom": -41}, {"order": "the ground state's order (spins opposed in all of the Mn–Mn pairs at 2.78 Å, none at 6.01 Å and none at 7.28 Å)", "energy_meV_per_magnetic_atom": -41}, {"order": "spins opposed in half of the Mn–Mn pairs at 2.78 Å, all at 6.01 Å and half at 7.28 Å", "energy_meV_per_magnetic_atom": -23}, {"order": "parallel spins", "energy_meV_per_magnetic_atom": 0}]}, "ground_state": {"method": "r²SCAN+U", "program": "dft", "energy_above_hull_meV_per_atom": 0}, "notes_on_the_results": {"notes": ["By their coarse meshes of k-points, the list's energies can be several meV off.", "Spins are opposed in all of the Mn–Mn pairs at 2.77 Å. The spins form alternating (001) layers, 2.8 Å apart.", "This is the lowest state found from nine collinear starts. The list's distances and energies, per Mn, are from rougher runs with fewer k-points, on the structure relaxed from parallel spins. With the two compared states relaxed and with the full k-points, this state lies 42 meV per Mn below parallel spins. The order that is lowest in the list has no final run to set against this one, so the pattern of the opposed spins is in doubt. The list leaves out further states, from −23 up.", "The electrons with a U may settle in several states, and this is the lowest that a search found in this cell."]}}